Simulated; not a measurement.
{"material": "amorphous Si₀.₇Al₀.₃O₁.₈₅ on monolayer MoTe₂", "family": "amorphous insulators on monolayer channels", "design": {"channel": "MoTe2", "host": "Si", "guest": "Al", "share": 0.3, "nitrogen": 0}, "what": "one periodic stack of amorphous Si₀.₇Al₀.₃O₁.₈₅ and monolayer MoTe₂, with two interfaces", "formula": "Al16Mo12H8O104Si38Te24", "method": "A stack is periodic, with one perfect trigonal prismatic sheet of 12 formula units between the two faces of a film of the insulator. The film was melted and quenched alone by the learned potential PET-MAD, with every mass set to 25 u, and four hydrogens on each face, which extra anions balance (two H₂O in an oxide). Restraints kept it within 21 Å, the anions apart, and each hydrogen on an anion near its face. That potential, with D3's dispersion, laid the sheet on the film and set the stack's height. Then r²SCAN+rVV10 relaxed its atoms for up to about eight steps at Γ, and r²SCAN at one other k-point lined up the sheet and the film's middle by the potentials at their atoms. The insulator's edges are medians over 6 cells of the glass alone, which PET-MAD quenched and r²SCAN relaxed. They are from PBE0 with 1/ε∞ of exact exchange, in one snapshot of PET-MAD's zero-point and 300 K vibrations. The sheet is cut from the 2H crystal, as r²SCAN+rVV10 relaxes that. Its edges are the free sheet's in HSE06, each moved as spin–orbit coupling moves r²SCAN's. The code is our DFT code, but for the crystal, the spin–orbit shifts and the glass's ε∞, which are VASP's.", "check_against_measurements": {"summary": "This method failed its check, against 20 barriers for holes by photoemission on MoS₂ and WS₂ of one or more layers. A change of insulator was 1.31 eV off (root mean square), where 0.5 was allowed and predicting no change gives 1.28. The values were 1.0 eV off, and the worst, one each of TiO₂ and ZnO, 2.5 eV. Three changes of channel on silica were 0.95 eV off, against 0.57. Six conduction edges by internal photoemission were from 0.4 eV too low to 1.4 eV too high. These figures are from before hydrogen was tethered to the anions in the melt. The channel's gap, which the barrier for electrons subtracts, is unchecked, as are the density, the permittivity and the bonds.", "properties": {}}, "caveats": ["The barriers rest on the dipoles of the film's faces, which the potential and the assumed amount of hydrogen set, and the standard errors leave that out. The potential feels no long-range field, and nothing keeps a film unpolarised. So a stack's barriers are for the film's middle, between faces whose own can differ by 2 eV. An insulator that is grown on a sheet may meet it quite differently, and its screening of the sheet's gap isn't included.", "A stack has a gap if r²SCAN gives it over 0.3 eV at its one k-point. The others are averaged in, and the mean is unsound if they are the majority.", "By our own rule, a cell is partly crystallised if its cations' strongest Bragg peak is over half a perfect crystal's. Glassy ones have 0.15 to 0.4 of it, and some lie between.", "The hybrid's gaps of these glasses can miss those of real films by about 2 eV either way. Silica's is 9.9 eV against a measured 8.9 (Afanas'ev and Stesmans, 2000).", "The quick quench leaves defects in some films, such as molecules of water, or silicon with under four anions."], "against_photoemission": "This very pair wasn't compared. In the check's SiO₂ on multilayer MoTe₂, the insulator's conduction edge over the channel's valence edge is 0.28 eV below one group's measured value. This design may miss by another amount.", "this_stack": {"electron_barrier_ev": 2.388, "hole_barrier_ev": 5.164, "r2scan_gap_at_one_k_point_ev": 1.519}, "mean_of_all_stacks": {"electron_barrier_ev": 2.535, "hole_barrier_ev": 5.03, "percent_with_a_gap": 100.0}, "partly_crystallised": false, "strongest_bragg_peak_of_the_cations": 0.223, "closest_pair_across_without_hydrogen": {"atoms": "Te–O", "angstrom": 3.01}, "hydrogens_on_no_anion": 0, "oxygens_with_two_or_more_hydrogens": 0, "silicons_with_under_four_anions": 0, "quench_ps": 13.8, "structure_from_learned_potential": {"lattice_angstrom": [[12.271, 0.0, 0.0], [-6.135, 10.627, 0.0], [0.0, 0.0, 27.477]], "sites_fractional": [["Mo", 0.1667, 0.6737, 0.0547], ["Te", 0.8327, 0.3388, 0.9895], ["Te", 0.8337, 0.3417, 0.1207], ["Mo", 0.3327, 0.0072, 0.0556], ["Te", 0.9981, 0.6719, 0.9897], ["Te", 0.9975, 0.6713, 0.1186], ["Mo", 0.166, 0.1729, 0.0556], ["Te", 0.8337, 0.8428, 0.991], ["Te", 0.836, 0.8438, 0.1202], ["Mo", 0.3322, 0.5067, 0.0566], ["Te", 0.0003, 0.1738, 0.9898], ["Te", 0.0004, 0.1751, 0.121], ["Mo", 0.4992, 0.8431, 0.0569], ["Te", 0.1676, 0.5067, 0.9896], ["Te", 0.1651, 0.5074, 0.121], ["Mo", 0.5003, 0.3417, 0.0556], ["Te", 0.1671, 0.0071, 0.9895], ["Te", 0.1656, 0.0059, 0.1211], ["Mo", 0.6684, 0.6751, 0.0563], ["Te", 0.3326, 0.3405, 0.9906], ["Te", 0.333, 0.3395, 0.1211], ["Mo", 0.8338, 0.0098, 0.0557], ["Te", 0.4998, 0.6764, 0.9932], ["Te", 0.501, 0.6747, 0.1218], ["Mo", 0.6666, 0.1744, 0.0559], ["Te", 0.3338, 0.8415, 0.9899], ["Te", 0.3301, 0.8401, 0.1215], ["Mo", 0.8308, 0.5053, 0.0543], ["Te", 0.5, 0.1742, 0.9905], ["Te", 0.4998, 0.1747, 0.1212], ["Mo", 0.0006, 0.8411, 0.0548], ["Te", 0.6652, 0.5081, 0.9895], ["Te", 0.6677, 0.5078, 0.1206], ["Mo", 0.0002, 0.3408, 0.0552], ["Te", 0.6655, 0.0075, 0.9908], ["Te", 0.6676, 0.0093, 0.1218], ["O", 0.1011, 0.7312, 0.7976], ["O", 0.1135, 0.7888, 0.887], ["Al", 0.8192, 0.8835, 0.7509], ["O", 0.7553, 0.715, 0.8851], ["O", 0.8697, 0.7967, 0.6209], ["Si", 0.6839, 0.6372, 0.4083], ["O", 0.6373, 0.5006, 0.8212], ["Si", 0.1187, 0.9254, 0.323], ["O", 0.0786, 0.0184, 0.6571], ["O", 0.3673, 0.0298, 0.5456], ["O", 0.7288, 0.5403, 0.6642], ["O", 0.6229, 0.4817, 0.5356], ["O", 0.1078, 0.3881, 0.657], ["Si", 0.5745, 0.3378, 0.5483], ["Al", 0.6186, 0.6277, 0.8348], ["Si", 0.4995, 0.89, 0.4785], ["Si", 0.6645, 0.164, 0.3679], ["O", 0.6789, 0.6476, 0.4666], ["Si", 0.7515, 0.2193, 0.7041], ["O", 0.171, 0.9988, 0.808], ["O", 0.3985, 0.201, 0.7641], ["Si", 0.3998, 0.001, 0.3168], ["O", 0.6097, 0.9065, 0.6141], ["O", 0.7141, 0.078, 0.5609], ["O", 0.0223, 0.5102, 0.8506], ["O", 0.2077, 0.0621, 0.4928], ["Si", 0.1034, 0.4962, 0.3239], ["O", 0.6494, 0.113, 0.7414], ["O", 0.1252, 0.1842, 0.8289], ["Al", 0.7579, 0.4519, 0.4146], ["O", 0.2478, 0.5861, 0.3078], ["O", 0.8923, 0.1279, 0.3266], ["Si", 0.1899, 0.544, 0.4299], ["O", 0.97, 0.9989, 0.7668], ["O", 0.7485, 0.7891, 0.8055], ["Si", 0.7226, 0.6209, 0.2613], ["Al", 0.9811, 0.8594, 0.6651], ["O", 0.7007, 0.0589, 0.3835], ["O", 0.0204, 0.9229, 0.5497], ["O", 0.8505, 0.7864, 0.7107], ["O", 0.6707, 0.2551, 0.4174], ["O", 0.0466, 0.9343, 0.2755], ["O", 0.7716, 0.2558, 0.3293], ["O", 0.2648, 0.2221, 0.6935], ["O", 0.2872, 0.9522, 0.7208], ["Si", 0.3952, 0.2922, 0.7226], ["Al", 0.4046, 0.8352, 0.8229], ["O", 0.7443, 0.1427, 0.6549], ["O", 0.1327, 0.8156, 0.5001], ["Si", 0.1454, 0.3583, 0.6048], ["Al", 0.9484, 0.7923, 0.2463], ["O", 0.423, 0.2608, 0.5372], ["Si", 0.7904, 0.0092, 0.3583], ["O", 0.3123, 0.118, 0.6218], ["O", 0.0584, 0.4994, 0.7514], ["O", 0.9833, 0.8918, 0.4581], ["O", 0.0429, 0.3575, 0.5636], ["O", 0.5607, 0.9215, 0.8042], ["O", 0.2748, 0.7567, 0.2511], ["O", 0.7974, 0.7318, 0.221], ["Al", 0.9427, 0.6234, 0.3337], ["O", 0.4351, 0.146, 0.4592], ["O", 0.1727, 0.2401, 0.6092], ["O", 0.0435, 0.7423, 0.2213], ["O", 0.1771, 0.6662, 0.4432], ["Si", 0.6425, 0.0561, 0.6143], ["Si", 0.77, 0.5123, 0.8066], ["O", 0.1405, 0.3272, 0.7536], ["Si", 0.4645, 0.6994, 0.3976], ["Si", 0.0583, 0.0386, 0.8134], ["O", 0.4921, 0.8798, 0.7123], ["O", 0.8524, 0.6605, 0.2939], ["O", 0.5013, 0.8248, 0.4275], ["O", 0.6659, 0.4779, 0.2411], ["Si", 0.219, 0.8492, 0.6789], ["Al", 0.0207, 0.6509, 0.8551], ["Si", 0.1553, 0.4845, 0.5361], ["Si", 0.1231, 0.3134, 0.8116], ["O", 0.8391, 0.2125, 0.2434], ["Si", 0.3765, 0.7412, 0.7184], ["O", 0.3412, 0.9413, 0.819], ["O", 0.6156, 0.6348, 0.2883], ["O", 0.655, 0.5002, 0.3915], ["Si", 0.2027, 0.1472, 0.6435], ["O", 0.4959, 0.5811, 0.8807], ["Si", 0.5783, 0.1759, 0.4671], ["Si", 0.6787, 0.9276, 0.5598], ["O", 0.6332, 0.2686, 0.5136], ["O", 0.7126, 0.895, 0.322], ["O", 0.862, 0.9743, 0.3999], ["Si", 0.7374, 0.5849, 0.5027], ["Si", 0.6456, 0.3858, 0.6598], ["O", 0.3696, 0.8596, 0.3297], ["O", 0.2397, 0.7243, 0.6957], ["Si", 0.9302, 0.89, 0.4045], ["Si", 0.4757, 0.5692, 0.7406], ["O", 0.0238, 0.3574, 0.301], ["O", 0.8257, 0.7455, 0.3893], ["O", 0.2336, 0.4395, 0.8395], ["O", 0.3351, 0.5839, 0.4167], ["Al", 0.5904, 0.7537, 0.3051], ["O", 0.3677, 0.7183, 0.8652], ["O", 0.4034, 0.6275, 0.7087], ["O", 0.5807, 0.6739, 0.3898], ["O", 0.619, 0.6282, 0.7221], ["O", 0.6186, 0.3378, 0.6039], ["O", 0.1556, 0.4556, 0.4778], ["Si", 0.0875, 0.9203, 0.4997], ["O", 0.7178, 0.3263, 0.689], ["Al", 0.9346, 0.3895, 0.7961], ["O", 0.8895, 0.2864, 0.7301], ["O", 0.26, 0.4818, 0.5741], ["Al", 0.3201, 0.0426, 0.7725], ["Si", 0.3532, 0.7378, 0.2966], ["O", 0.884, 0.5129, 0.3771], ["O", 0.3567, 0.832, 0.4972], ["Si", 0.8144, 0.8557, 0.8582], ["O", 0.5203, 0.1031, 0.3494], ["Al", 0.1803, 0.8715, 0.8352], ["O", 0.2862, 0.893, 0.6268], ["O", 0.7244, 0.942, 0.735], ["O", 0.4483, 0.038, 0.2605], ["O", 0.9864, 0.296, 0.8243], ["Si", 0.7504, 0.6303, 0.7106], ["O", 0.0328, 0.5679, 0.2986], ["O", 0.2723, 0.0105, 0.325], ["O", 0.1638, 0.6237, 0.5368], ["O", 0.7462, 0.9289, 0.8794], ["O", 0.8355, 0.6992, 0.5356], ["O", 0.5716, 0.042, 0.4699], ["O", 0.5127, 0.3398, 0.6858], ["O", 0.0704, 0.7878, 0.6794], ["Si", 0.874, 0.8274, 0.5651], ["Si", 0.3735, 0.0335, 0.6044], ["O", 0.4047, 0.4204, 0.7439], ["O", 0.7975, 0.398, 0.8022], ["Al", 0.1233, 0.7142, 0.2649], ["Al", 0.0562, 0.3691, 0.7156], ["Al", 0.1522, 0.6593, 0.7565], ["O", 0.4871, 0.6197, 0.797], ["O", 0.089, 0.7768, 0.3233], ["O", 0.7953, 0.5128, 0.4728], ["O", 0.1027, 0.4797, 0.3825], ["O", 0.5781, 0.857, 0.5167], ["Si", 0.3527, 0.1259, 0.5087], ["Si", 0.2054, 0.7361, 0.4961], ["Al", 0.3692, 0.5837, 0.8468], ["O", 0.4827, 0.7665, 0.2601], ["O", 0.0541, 0.9454, 0.3704], ["Si", 0.8819, 0.2397, 0.3002], ["O", 0.3168, 0.7203, 0.7741], ["O", 0.8648, 0.6091, 0.8493], ["O", 0.966, 0.9412, 0.8574], ["O", 0.4543, 0.7223, 0.3396], ["O", 0.805, 0.5836, 0.7539], ["O", 0.5189, 0.0737, 0.6186], ["Si", 0.6133, 0.9673, 0.7492], ["O", 0.7867, 0.8911, 0.5542], ["H", 0.5843, 0.4182, 0.2536], ["H", 0.3956, 0.9727, 0.2378], ["H", 0.75, 0.1729, 0.2377], ["H", 0.4767, 0.7721, 0.2254], ["H", 0.8074, 0.6715, 0.8758], ["H", 0.5133, 0.6068, 0.9145], ["H", 0.0849, 0.4907, 0.8622], ["H", 0.6872, 0.9358, 0.8575]]}, "structure_after_r2scan": {"lattice_angstrom": [[12.271, 0.0, 0.0], [-6.135, 10.627, 0.0], [0.0, 0.0, 27.477]], "sites_fractional": [["Mo", 0.125, 0.7133, 0.0559], ["Te", 0.788, 0.3784, 0.9901], ["Te", 0.789, 0.3793, 0.1227], ["Mo", 0.2856, 0.043, 0.0566], ["Te", 0.9531, 0.7107, 0.9918], ["Te", 0.9533, 0.7119, 0.1187], ["Mo", 0.1238, 0.2125, 0.0561], ["Te", 0.7877, 0.8801, 0.9913], ["Te", 0.7895, 0.8817, 0.1225], ["Mo", 0.285, 0.5432, 0.057], ["Te", 0.955, 0.2129, 0.9913], ["Te", 0.9556, 0.2134, 0.1207], ["Mo", 0.455, 0.8834, 0.0572], ["Te", 0.1224, 0.5464, 0.9903], ["Te", 0.1206, 0.5466, 0.1226], ["Mo", 0.4524, 0.3805, 0.057], ["Te", 0.1222, 0.0459, 0.99], ["Te", 0.1206, 0.0452, 0.1222], ["Mo", 0.6245, 0.7138, 0.0573], ["Te", 0.2876, 0.3797, 0.9906], ["Te", 0.2862, 0.3782, 0.1229], ["Mo", 0.7858, 0.0449, 0.0563], ["Te", 0.4552, 0.7139, 0.9932], ["Te", 0.4548, 0.7135, 0.1215], ["Mo", 0.6244, 0.2132, 0.0566], ["Te", 0.2899, 0.8803, 0.9904], ["Te", 0.2869, 0.8791, 0.1229], ["Mo", 0.7837, 0.5409, 0.0563], ["Te", 0.4545, 0.2126, 0.9922], ["Te", 0.4545, 0.2122, 0.1213], ["Mo", 0.9544, 0.8823, 0.0558], ["Te", 0.6194, 0.5447, 0.9921], ["Te", 0.6204, 0.5454, 0.1225], ["Mo", 0.955, 0.3821, 0.0562], ["Te", 0.6208, 0.0462, 0.9905], ["Te", 0.6227, 0.0475, 0.1228], ["O", 0.1072, 0.7254, 0.7988], ["O", 0.1181, 0.783, 0.8884], ["Al", 0.8247, 0.8755, 0.7511], ["O", 0.7604, 0.7154, 0.8865], ["O", 0.8815, 0.79, 0.6205], ["Si", 0.6973, 0.6262, 0.4083], ["O", 0.6428, 0.4955, 0.821], ["Si", 0.1351, 0.9101, 0.3217], ["O", 0.0885, 0.0112, 0.6566], ["O", 0.3745, 0.0207, 0.5458], ["O", 0.7328, 0.5325, 0.6642], ["O", 0.6361, 0.4723, 0.5346], ["O", 0.1193, 0.3839, 0.6574], ["Si", 0.5837, 0.3282, 0.5481], ["Al", 0.6241, 0.6217, 0.8362], ["Si", 0.5112, 0.8794, 0.4776], ["Si", 0.6792, 0.1529, 0.3691], ["O", 0.6961, 0.6401, 0.4666], ["Si", 0.7592, 0.2123, 0.703], ["O", 0.1761, 0.9922, 0.8086], ["O", 0.404, 0.1946, 0.7654], ["Si", 0.4162, 0.9877, 0.3174], ["O", 0.6187, 0.8971, 0.6142], ["O", 0.7222, 0.0673, 0.5605], ["O", 0.0289, 0.5059, 0.8512], ["O", 0.2185, 0.0534, 0.4914], ["Si", 0.1164, 0.483, 0.3235], ["O", 0.6568, 0.1065, 0.7403], ["O", 0.1306, 0.178, 0.8283], ["Al", 0.7743, 0.4432, 0.4148], ["O", 0.2606, 0.5727, 0.3073], ["O", 0.9, 0.1126, 0.323], ["Si", 0.2022, 0.5353, 0.4297], ["O", 0.9765, 0.9902, 0.7664], ["O", 0.7543, 0.781, 0.8053], ["Si", 0.74, 0.6135, 0.2591], ["Al", 0.9885, 0.8529, 0.6661], ["O", 0.7176, 0.0494, 0.3846], ["O", 0.0308, 0.9155, 0.5482], ["O", 0.8547, 0.7792, 0.71], ["O", 0.684, 0.2446, 0.4183], ["O", 0.0678, 0.9218, 0.2734], ["O", 0.7862, 0.2465, 0.331], ["O", 0.2722, 0.2153, 0.6939], ["O", 0.2944, 0.9473, 0.7215], ["Si", 0.4018, 0.2857, 0.7237], ["Al", 0.4106, 0.8301, 0.8238], ["O", 0.7515, 0.1353, 0.6537], ["O", 0.1446, 0.8076, 0.4997], ["Si", 0.1558, 0.3526, 0.6053], ["Al", 0.9665, 0.7817, 0.2433], ["O", 0.4327, 0.2524, 0.5358], ["Si", 0.8029, 0.9975, 0.3572], ["O", 0.323, 0.1138, 0.6218], ["O", 0.0645, 0.4938, 0.7518], ["O", 0.9948, 0.8801, 0.4565], ["O", 0.0534, 0.3515, 0.5639], ["O", 0.5658, 0.9157, 0.8035], ["O", 0.2899, 0.7448, 0.2508], ["O", 0.8147, 0.7294, 0.2209], ["Al", 0.9561, 0.6097, 0.3315], ["O", 0.447, 0.1354, 0.459], ["O", 0.1822, 0.2338, 0.6094], ["O", 0.0549, 0.7227, 0.2194], ["O", 0.1884, 0.6573, 0.4426], ["Si", 0.6501, 0.0464, 0.6137], ["Si", 0.7767, 0.5088, 0.8071], ["O", 0.148, 0.3228, 0.7537], ["Si", 0.4775, 0.6881, 0.3972], ["Si", 0.0635, 0.032, 0.8137], ["O", 0.4986, 0.8731, 0.7118], ["O", 0.8682, 0.6491, 0.292], ["O", 0.5148, 0.8147, 0.4268], ["O", 0.6891, 0.4721, 0.2383], ["Si", 0.2257, 0.8435, 0.68], ["Al", 0.0253, 0.646, 0.8569], ["Si", 0.1662, 0.4773, 0.5361], ["Si", 0.1295, 0.3078, 0.8117], ["O", 0.8499, 0.2112, 0.2431], ["Si", 0.3824, 0.7351, 0.719], ["O", 0.3466, 0.9356, 0.8195], ["O", 0.6312, 0.6226, 0.2874], ["O", 0.6685, 0.4884, 0.3931], ["Si", 0.2123, 0.1412, 0.6437], ["O", 0.5022, 0.5768, 0.8819], ["Si", 0.5904, 0.1657, 0.4673], ["Si", 0.6875, 0.9172, 0.5599], ["O", 0.6424, 0.2571, 0.5144], ["O", 0.7208, 0.8801, 0.3229], ["O", 0.8798, 0.9658, 0.3976], ["Si", 0.7527, 0.5759, 0.5026], ["Si", 0.6509, 0.3779, 0.6601], ["O", 0.3853, 0.846, 0.33], ["O", 0.2462, 0.7185, 0.6961], ["Si", 0.9438, 0.8781, 0.4024], ["Si", 0.4814, 0.563, 0.742], ["O", 0.0373, 0.3428, 0.3023], ["O", 0.8371, 0.7341, 0.3881], ["O", 0.2398, 0.4328, 0.8398], ["O", 0.3474, 0.5752, 0.4173], ["Al", 0.6025, 0.7394, 0.3035], ["O", 0.3717, 0.7117, 0.865], ["O", 0.4082, 0.6203, 0.7099], ["O", 0.5917, 0.6599, 0.3909], ["O", 0.624, 0.6219, 0.7224], ["O", 0.6229, 0.3283, 0.6043], ["O", 0.1672, 0.4475, 0.478], ["Si", 0.0983, 0.9116, 0.4984], ["O", 0.7243, 0.3187, 0.6885], ["Al", 0.9438, 0.3885, 0.7982], ["O", 0.8972, 0.2789, 0.7279], ["O", 0.2704, 0.4748, 0.5743], ["Al", 0.3252, 0.0359, 0.7738], ["Si", 0.3673, 0.7246, 0.296], ["O", 0.8993, 0.5047, 0.3769], ["O", 0.3682, 0.8235, 0.4962], ["Si", 0.8184, 0.8536, 0.8577], ["O", 0.5345, 0.089, 0.3512], ["Al", 0.1859, 0.8657, 0.837], ["O", 0.2916, 0.8867, 0.6275], ["O", 0.7307, 0.9351, 0.7351], ["O", 0.4691, 0.0277, 0.262], ["O", 0.9921, 0.29, 0.8236], ["Si", 0.7548, 0.6233, 0.7105], ["O", 0.0444, 0.5517, 0.2971], ["O", 0.2882, 0.9959, 0.3255], ["O", 0.1752, 0.6164, 0.5363], ["O", 0.75, 0.9303, 0.8738], ["O", 0.8488, 0.6899, 0.5364], ["O", 0.5835, 0.0317, 0.4698], ["O", 0.5188, 0.3314, 0.6867], ["O", 0.0769, 0.7814, 0.6813], ["Si", 0.8854, 0.8192, 0.5646], ["Si", 0.381, 0.026, 0.6046], ["O", 0.4116, 0.414, 0.7446], ["O", 0.8053, 0.3948, 0.8024], ["Al", 0.1365, 0.6968, 0.2625], ["Al", 0.0633, 0.3641, 0.7157], ["Al", 0.1582, 0.6537, 0.7577], ["O", 0.4928, 0.6139, 0.7982], ["O", 0.104, 0.7613, 0.3218], ["O", 0.8118, 0.5044, 0.4732], ["O", 0.1158, 0.4698, 0.3824], ["O", 0.5874, 0.8457, 0.5168], ["Si", 0.3631, 0.1168, 0.5078], ["Si", 0.2169, 0.728, 0.4952], ["Al", 0.3743, 0.5767, 0.8488], ["O", 0.4953, 0.7513, 0.2593], ["O", 0.0674, 0.9289, 0.3686], ["Si", 0.8929, 0.2294, 0.2996], ["O", 0.3232, 0.7166, 0.7744], ["O", 0.8708, 0.6064, 0.8492], ["O", 0.9701, 0.9369, 0.8574], ["O", 0.4671, 0.7067, 0.339], ["O", 0.8107, 0.5781, 0.7538], ["O", 0.5261, 0.0633, 0.618], ["Si", 0.6195, 0.9608, 0.7488], ["O", 0.7966, 0.8818, 0.5542], ["H", 0.5999, 0.4151, 0.2391], ["H", 0.4173, 0.9677, 0.2375], ["H", 0.7629, 0.1829, 0.2363], ["H", 0.4876, 0.7546, 0.2243], ["H", 0.8132, 0.6739, 0.8791], ["H", 0.5164, 0.5743, 0.9163], ["H", 0.0871, 0.4853, 0.8666], ["H", 0.6884, 0.9314, 0.8515]]}, "definitions": "The barrier for holes is the channel's valence edge less the insulator's, and that for electrons is the insulator's conduction edge less the channel's. By our own rule, the glass's valence edge passes over one filled level for every 20 anions, which in oxides usually puts it 0.2 to 0.7 eV under the highest, and with nitrogen can put it further. Its conduction edge passes over up to as many empty levels that are spread over fewer than ten atoms.", "run_times": ["r²SCAN and HSE06 on the channel in our DFT code, 2 runs (3 to 12 atoms): 17 to 235 s each on 16 vCPUs (AMD EPYC, Intel Xeon).", "melt, quench and vibrations of the glass with PET-MAD, 6 runs (114 atoms): 998 to 3,211 s each on 4 vCPUs (AMD EPYC, Intel Xeon).", "r²SCAN relaxation of the glass in our DFT code, 6 runs (114 atoms): 89 to 119 s each on 16 vCPUs (AMD EPYC).", "levels of the glass in our DFT code, once with HSE06 and twice with dielectric-dependent PBE0, 6 runs (114 atoms): 182 to 553 s each on 16 vCPUs (AMD EPYC).", "melt and quench of the film with PET-MAD, 16 runs (166 atoms): 1,006 to 2,527 s each on 4 vCPUs (AMD EPYC, Intel Xeon).", "relaxation of the sheet on the film with PET-MAD and D3, 16 runs (202 atoms): 273 to 831 s each on 4 vCPUs (AMD EPYC, Intel Xeon).", "r²SCAN+rVV10 relaxation of the stack in our DFT code, 16 runs (202 atoms): 99 to 163 s each on 16 vCPUs (AMD EPYC, Intel Xeon)."]}